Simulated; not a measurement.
{"property": "adsorption energy beyond DFT", "adsorbate": "SiMe3Cl", "adsorbate_name": "chlorotrimethylsilane", "adsorbate_formula": "C3H9ClSi", "surface": "bare monoclinic HfO₂(001)", "series": ["Adsorption of trimethylsilyl compounds, Me3SiX, on bare monoclinic HfO₂(001), changing the group X", "Adsorption of the methylchlorosilanes on bare monoclinic HfO₂(001), changing the number of Cl", "Adsorption of SiMe3Cl on bare HfO₂, changing its form and face", "Adsorption of SiMe3Cl on monoclinic HfO₂(001), changing how the surface is ended"], "definition": "The energy of the slab with one adsorbate, less those of the relaxed clean slab and the free adsorbate, so that a negative one means binding. It has no zero-point, thermal or spin–orbit term.", "slab": "The slab was cut from the bulk crystal, with 4 trilayers, of which the lowest is held. Its back is bare and relaxed. Its cell has 64 O and 32 Hf, and one adsorbate on one side, which is 0.95 per nm².", "structures": "A value beyond DFT is from single points on r²SCAN+rVV10's lattice and structures, and not at its own minimum. The structure with the adsorbate is the lowest found in which it stays whole, from poses that learned potentials proposed. Its Cl is bonded to 1 Hf of the surface. Within the slab 1 Hf–O bond opened and 1 Hf–O bond formed.", "methods": {"RPA": "Exact exchange and the RPA's correlation on PBEsol's orbitals, with PAW, cutoffs of 570 eV for the orbitals and 200 eV for the response, and the DFT code's own corrections for that cutoff and for the mesh. It takes the whole slab, without spin, in a cell 26 Å high, with the Γ point, and the free adsorbate in a box. rSE adds renormalised single excitations.", "the functionals": "Plane-wave PAW DFT, with a dipole correction and Gaussian smearing of 0.01 eV, extrapolated to none. r²SCAN+rVV10 relaxed the slabs at a cutoff of 570 eV with the Γ point. rev-vdW-DF2, RPBE-D3, HSE06-D3 and ωB97M-V are self-consistent single points on those structures, at 510 eV (570 for ωB97M-V). D3 is the dftd3 library's, with zero damping for RPBE and Becke–Johnson damping for HSE06. The free adsorbate is in a box, at Γ, relaxed from a conformer that the learned potential OrbMol chose. The DFT code's cutoffs are the middle of a smooth edge, and its single points have its search for lower electronic states. The slab's runs have no spin, and that with the adsorbate was tested for a magnetic state."}, "known_errors": {"beyond DFT": "This sort of face and adsorbate is unchecked against measurements. Against 13 measured energies of small molecules on bare TiO₂, RPA+rSE erred by 0.23 eV (29%) on average, nearly all by binding too strongly, which missed our marks; RPA erred by 0.06 eV (8%) on average, which met our marks; r²SCAN+rVV10 erred by 0.14 eV (18%) in the same cases. rSE can overshoot in bonds to a metal with an empty d shell. In 76 adsorptions on covalent faces, mostly weak ones (with a median of 0.4 eV), correcting a cluster to CCSD(T) moved RPA+rSE by 0.03 eV (6%) on average, and the RPA alone lay 0.09 eV (17%) from the result. In tests of convergence alone, a finer mesh or a higher response cutoff moved the RPA by 0.01 eV (1%) on average.", "the functionals": "Against 25 measured energies of small molecules on bare MgO, TiO₂ and ZnO, r²SCAN+rVV10 passed our check. It missed them by 0.12 eV on average (20% of their mean), always binding too strongly, and changes between like cases by 0.08 eV (23%). The other methods' errors in the energies were 9% in rev-vdW-DF2, 17% in RPBE-D3, 24% in HSE06-D3 and 19% in ωB97M-V. None of those adsorbates had Cl or Si, so this case counts as unchecked. In 76 adsorptions of molecules on silicon and, less often, its oxide and nitride, mostly weak ones, the mean differences from our values corrected to CCSD(T) were 8% (0.05 eV) for r²SCAN+rVV10, 10% for rev-vdW-DF2, 12% for ωB97M-V, 15% for RPBE-D3 and 17% for HSE06-D3. In 70 random cases, two searches that were at least as thorough as this one differed by over 0.05 eV in five (by up to 1.2 eV, or about 50%), and in a sixth only one of them found a minimum with the molecule whole. So a lower structure is missed in a few per cent or more. In 25 cases, 1.3 to 2 times the area moved the energy by 0.02 eV on average (1%), and 0.19 at most. In 27 cases on nine crystalline faces, a slab half as thick again moved it by 0.01 eV on average (1%) and 0.08 at most, but on rutile TiO₂(110) the thickness moved it by up to 0.3 eV (12%)."}, "notes": ["The energies here count from a higher, metastable form.", "In r²SCAN+rVV10 the search also met a lower product of a reaction, so the whole adsorbate is at best metastable."], "adsorption_energy_eV": {"RPA+rSE": -1.34, "RPA": -1.25, "r²SCAN+rVV10": -1.39, "rev-vdW-DF2": -1.12, "RPBE-D3": -0.99, "HSE06-D3": -1.56, "ωB97M-V": -1.38}, "agreement": "All the methods agree on the sign.", "parts_of_RPA+rSE_eV": {"without_correlation": 0.08, "RPA_correlation": -1.33, "single_excitations": -0.09}, "structure": {"about": "In Å, from the slab's nearest atom, with z along the outward normal.", "cell_ang": [[10.179, 0.0, 0.0], [0.0, 10.368, 0.0], [0.0, 0.0, 31.0]], "adsorbate": ["Si -2.89 -1.81 2.80", "C -4.36 -1.85 3.92", "H -4.11 -1.36 4.87", "H -5.19 -1.32 3.47", "H -4.67 -2.87 4.14", "C -2.43 -0.13 2.21", "H -2.15 0.48 3.07", "H -1.55 -0.19 1.55", "H -3.25 0.38 1.70", "C -1.45 -2.86 3.31", "H -0.76 -2.95 2.47", "H -0.93 -2.40 4.15", "H -1.77 -3.86 3.61", "Cl -3.62 -2.91 1.05"], "nearest_atoms_of_the_slab": ["O 0.00 0.00 0.00", "O -0.47 -2.79 -0.02", "Hf -4.21 -1.27 -0.91", "O -5.31 -0.05 0.07", "Hf -1.22 1.08 -1.10", "O -2.42 2.44 -0.27", "O -4.68 -2.98 -1.94", "O -5.17 -5.47 -0.01", "O -2.71 -0.23 -1.55", "O -2.59 -5.24 -1.48", "Hf -6.27 -4.13 -1.14", "Hf 0.99 -1.62 -0.81", "O 0.12 -5.73 -0.03"]}, "run_times": ["the RPA on PBEsol's orbitals, in the DFT code, 2 runs (96 to 110 atoms): 57 to 64 s each on one H200.", "the RPA on PBEsol's orbitals, for the free adsorbate, in the DFT code (14 atoms): 30 s on one H200."]}